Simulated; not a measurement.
{"formula": "LiPuO3", "space_group": "Pnma", "property": "Bader charges", "method": {"name": "r²SCAN+U (U = 1 eV on Pu), with Bader's analysis of the density", "program": "our DFT code", "known_error": "In our tests on over 100 crystals, our DFT code's and VASP's mean charges of an element differed by 0.01 e in the median, and by about 0.3 e at most, in perchlorates, where our DFT code's match a calculation with all the electrons."}, "notes": ["A Bader charge is not an oxidation state: in a salt it's usually smaller, and in an alloy it also counts how the atoms share the space.", "Our own script averages the atoms' charges, and gives any maximum of the density on a bond between two like atoms of a non-metal or metalloid to those atoms.", "The values leave out spin–orbit coupling.", "The remaining notes are on the crystal's structure and ground state.", "r²SCAN+U can choose the wrong magnetic order, or give one to a crystal that really has none."], "caution": "The crystal's structure or ground state is in some doubt; see the notes after the results.", "values": {"mean_charges_e": {"Li": 0.91, "Pu": 2.64, "O": -1.18}, "mean_basin_volumes_Å3": {"Li": 3.5, "Pu": 14.8, "O": 15.0}}, "structure": {"cell": {"a": 5.766, "b": 8.053, "c": 5.439}, "sites": [["Li", "4c", -0.0361, 0.25, 0.4915], ["Pu", "4a", 0, 0, 0], ["O", "4c", 0.4525, 0.25, 0.3683], ["O", "8d", 0.1906, 0.5688, 0.3347]], "relaxed_in": "r²SCAN+U (U = 1 eV on Pu)", "starting_structure": "a calculated one from the Open Quantum Materials Database"}, "ground_state": {"method": "r²SCAN+U", "program": "our DFT code", "energy_above_hull_meV_per_atom": 107, "magnetic_order": "ferromagnetic"}, "notes_on_the_results": {"notes": ["The remaining notes are on the crystal's structure and ground state.", "Another structure of this formula, one built by analogy with a form of LiUO₃, in space group R3c, lies 23 meV per atom below the crystal.", "The ground state's moments on plutonium are the spins alone, without the orbital moments that spin–orbit coupling brings. The real moments on plutonium, and their order, may be quite different, or they may vanish.", "The gap depends on the magnetic order: on the k-points of the final runs in r²SCAN+U, an order with opposed spins at +10.0 meV per Pu has a gap about 0.5 eV wider than the given order's."]}, "run_times": {"this_property": ["Our DFT code, r²SCAN+U single point with Bader charges (20 atoms, 192 k-points, spin-polarised): 2.5 min on 16 vCPUs (Intel Xeon)."]}}